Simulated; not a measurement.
{"material": "amorphous Si₆₀Al₂₄Zn₁₆ oxide", "family": "silicate glasses and oxynitrides", "design": {"base": "Si", "second": "Al", "second_percent": 24, "third": "Zn", "third_percent": 16, "fourth": null, "fourth_percent": 0, "nitrogen": 0}, "nominal_atomic_percent": {"Al": 8.82, "O": 63.24, "Si": 22.06, "Zn": 5.88}, "method": "One cell of this glass, which learned potentials quenched from the melt and DFT then relaxed. One cell's values scatter about the glass's. Springs kept the hot anions from pairing. So fast a quench leaves more disorder than a real glass has, and the composition may really crystallise or unmix. VASP then calculated the cells in r²SCAN+rVV10 at one k-point, without spin. A cell counts as relaxed if no force is over 0.15 eV/Å. A learned potential proposes how the ions follow a strain or a field, and directions in which it slides are pinned. That can leave one cell's modulus a fifth too high. The moduli are Voigt's averages, an upper bound. Neighbours are counted within 1.32 times the cation's usual distance to its three nearest anions, and their means are over the cations. The mean bond length averages each kind of bond's median. The formation energy is from the elements' crystals and molecules, whose runs had their own cutoff and k-meshes, with no correction. The electrons' responses are plain r²SCAN's. The spectrum is of independent electrons on a finer mesh, with the empty bands raised by HSE06's shift. Tauc's line is fitted where α is 30,000 to 200,000 per cm, and no gap is given where it ends well below the cells' lowest transitions. The index is at 633 nm, from ε∞ in a finite field, with that spectrum's dispersion.", "check_against_measurements": {"summary": "Against measurements on dense films and bulk glasses of oxides and oxynitrides, this method's mean error, and its root-mean-square error in a change, were: density 1% low and 5% (45 cases); Young's modulus 18% low and 21% (29 cases); index 1% high and 3% (34 cases); dielectric constant κ 3% low and 37% (76 cases); Tauc gap 13% low and 23% (31 cases, and 1 with no value). Over amorphous materials of all sorts, they were 1% high and 2% for 50 bond lengths, and 1% high and 13% for 53 coordination numbers. No formation energy or thermal conductivity was compared.", "properties": {"density": {"bar": "met", "least_change_taken_as_resolved": "12%"}, "Young's modulus": {"bar": "missed, with an error in a change of 21% (23% among films), against a bar of 11% and 64% for predicting no change", "least_change_taken_as_resolved": "26%"}, "refractive index": {"bar": "missed, with an error in a change of 4.1% among films, against a bar of 3.5% and 19% for predicting no change", "least_change_taken_as_resolved": "7%"}, "dielectric constant κ": {"bar": "missed, with an error in a change of 37% (45% among films), against a bar of 15% and 90% for predicting no change", "least_change_taken_as_resolved": "45%"}, "Tauc gap": {"bar": "missed, with an error in a change of 23%, against a bar of 9% and 39% for predicting no change", "least_change_taken_as_resolved": "26%"}, "mean bond length": {"bar": "missed, with an error in a change of 2.7% among films, against a bar of 2% and 22% for predicting no change", "least_change_taken_as_resolved": "4%"}, "mean coordination number": {"bar": "missed, with an error in a change of 13% (15% among films), against a bar of 10% and 69% for predicting no change", "least_change_taken_as_resolved": "17%"}}}, "atoms_in_the_cell": {"Al": 8, "O": 62, "Si": 22, "Zn": 6}, "density_g_per_cm3": 2.812, "youngs_modulus_gpa": 78.585, "mean_coordination": 4.028, "mean_bond_length_angstrom": 1.717, "formation_energy_ev_per_atom": -2.795, "static_dielectric_constant": 6.0, "refractive_index": 1.568, "tauc_gap_ev": 5.173, "bulk_modulus_gpa": 47.816, "shear_modulus_gpa": 32.047, "electronic_dielectric_constant": 2.426, "hse06_gap_between_levels_at_gamma_ev": 5.039, "failures": [], "structure_from_the_learned_potential": {"cubic_cell_side_angstrom": 10.972, "positions_angstrom": {"Al": [[6.897, 0.311, 3.993], [8.227, 7.151, 0.492], [7.008, 10.076, 1.453], [2.279, 1.659, 2.203], [6.792, 7.268, 5.655], [4.568, 3.663, 1.29], [2.442, 6.793, 3.925], [6.288, 3.07, 9.293]], "O": [[0.796, 10.968, 4.569], [8.991, 2.363, 1.122], [9.686, 7.571, 3.29], [7.426, 1.932, 9.895], [10.212, 5.786, 8.484], [5.037, 2.946, 10.685], [1.74, 5.162, 7.844], [1.492, 2.251, 0.776], [7.488, 8.489, 4.566], [6.733, 4.727, 8.938], [3.235, 9.871, 4.678], [7.256, 7.437, 10.059], [3.025, 7.414, 7.96], [6.01, 4.358, 1.931], [3.97, 2.37, 2.497], [6.227, 8.183, 7.026], [6.035, 1.801, 4.066], [4.188, 5.08, 7.053], [0.127, 2.0, 5.867], [9.185, 3.834, 6.113], [1.234, 8.577, 3.818], [3.869, 0.606, 10.183], [8.946, 1.567, 7.326], [7.528, 10.32, 7.71], [8.329, 5.489, 1.224], [10.928, 3.259, 8.028], [2.608, 10.925, 7.048], [2.443, 6.399, 5.578], [9.909, 1.073, 10.006], [4.372, 3.901, 4.606], [9.917, 7.032, 10.944], [8.086, 6.108, 5.879], [5.441, 6.297, 5.163], [3.647, 1.419, 5.043], [9.198, 3.779, 9.973], [6.525, 4.04, 6.022], [10.257, 0.058, 1.422], [1.44, 2.368, 3.546], [8.018, 4.278, 3.771], [7.099, 6.518, 3.097], [5.653, 9.9, 0.333], [5.055, 2.232, 8.338], [10.721, 9.475, 10.21], [8.258, 10.221, 10.955], [1.006, 6.233, 3.049], [2.665, 2.886, 9.522], [10.053, 10.197, 6.918], [9.895, 1.639, 3.556], [7.859, 8.442, 1.745], [2.293, 10.866, 2.413], [0.508, 8.358, 1.435], [7.898, 0.383, 2.446], [3.321, 9.057, 10.131], [5.403, 9.845, 8.813], [4.081, 6.511, 10.158], [3.038, 4.337, 0.825], [1.448, 7.353, 10.093], [8.006, 0.142, 5.301], [5.187, 10.575, 6.231], [5.981, 10.088, 3.001], [3.696, 7.388, 2.975], [0.796, 4.479, 10.261]], "Si": [[4.059, 2.097, 9.582], [9.305, 1.162, 2.157], [10.011, 2.675, 6.852], [0.343, 1.571, 4.337], [1.897, 10.08, 3.744], [6.027, 9.731, 7.313], [2.003, 3.511, 10.891], [0.228, 8.051, 10.854], [2.85, 6.043, 7.072], [0.415, 4.71, 8.594], [0.267, 7.629, 2.851], [5.113, 4.838, 5.725], [9.843, 10.67, 10.854], [8.877, 2.288, 10.436], [3.01, 7.544, 9.599], [7.333, 5.033, 2.494], [8.702, 0.051, 6.736], [4.558, 2.374, 4.094], [4.521, 10.109, 10.18], [7.942, 4.576, 5.397], [3.642, 0.014, 5.843], [8.083, 7.792, 3.274]], "Zn": [[0.811, 10.699, 6.846], [5.766, 6.253, 9.528], [7.292, 9.31, 9.574], [8.488, 5.185, 8.548], [10.028, 5.023, 0.169], [4.74, 8.776, 3.209]]}}, "structure_relaxed_by_dft": {"cubic_cell_side_angstrom": 10.941, "positions_angstrom": {"Al": [[6.896, 0.362, 3.971], [8.184, 7.173, 0.508], [7.02, 10.067, 1.468], [2.267, 1.638, 2.158], [6.803, 7.214, 5.74], [4.523, 3.684, 1.273], [2.476, 6.783, 3.93], [6.279, 3.088, 9.235]], "O": [[0.753, 10.882, 4.485], [8.967, 2.404, 1.064], [9.682, 7.46, 3.313], [7.358, 1.887, 9.854], [10.167, 5.786, 8.458], [5.018, 3.002, 10.632], [1.744, 5.206, 7.841], [1.454, 2.239, 0.754], [7.581, 8.392, 4.679], [6.716, 4.743, 8.847], [3.235, 9.829, 4.63], [7.201, 7.46, 10.057], [3.091, 7.42, 7.997], [5.94, 4.376, 1.963], [3.941, 2.369, 2.465], [6.167, 8.123, 7.075], [6.013, 1.833, 4.02], [4.188, 5.067, 7.061], [0.128, 1.898, 5.854], [9.158, 3.734, 6.053], [1.276, 8.497, 3.799], [3.849, 0.649, 10.177], [8.946, 1.522, 7.35], [7.487, 10.264, 7.684], [8.252, 5.499, 1.202], [0.013, 3.265, 7.949], [2.567, 10.859, 6.997], [2.492, 6.461, 5.598], [9.886, 1.072, 9.947], [4.31, 3.892, 4.599], [9.858, 7.046, 10.892], [8.029, 5.975, 6.107], [5.501, 6.225, 5.167], [3.643, 1.399, 5.018], [9.113, 3.744, 9.795], [6.475, 3.927, 6.005], [10.249, 0.105, 1.424], [1.454, 2.321, 3.53], [7.977, 4.337, 3.776], [7.047, 6.556, 3.08], [5.636, 9.936, 0.396], [5.031, 2.246, 8.292], [10.749, 9.469, 10.198], [8.27, 10.188, 10.939], [1.059, 6.151, 3.078], [2.641, 2.909, 9.482], [9.994, 10.097, 6.881], [9.855, 1.697, 3.53], [7.896, 8.461, 1.791], [2.305, 10.813, 2.363], [0.503, 8.281, 1.451], [7.87, 0.446, 2.418], [3.316, 9.05, 10.179], [5.372, 9.843, 8.83], [4.096, 6.505, 10.218], [2.983, 4.34, 0.824], [1.455, 7.319, 10.078], [7.984, 0.17, 5.284], [5.156, 10.515, 6.223], [6.038, 10.026, 3.056], [3.743, 7.336, 2.964], [0.752, 4.471, 10.212]], "Si": [[4.042, 2.129, 9.544], [9.277, 1.222, 2.12], [10.008, 2.621, 6.84], [0.333, 1.536, 4.302], [1.898, 10.019, 3.688], [5.969, 9.684, 7.329], [1.955, 3.513, 10.849], [0.232, 8.022, 10.826], [2.877, 6.067, 7.09], [0.41, 4.718, 8.553], [0.289, 7.527, 2.858], [5.088, 4.785, 5.728], [9.849, 10.657, 10.824], [8.826, 2.278, 10.343], [3.029, 7.534, 9.639], [7.271, 5.064, 2.484], [8.665, 0.026, 6.721], [4.522, 2.374, 4.059], [4.508, 10.12, 10.207], [7.889, 4.487, 5.409], [3.623, 10.932, 5.81], [8.092, 7.775, 3.308]], "Zn": [[0.778, 10.611, 6.772], [5.753, 6.231, 9.505], [7.316, 9.308, 9.531], [8.406, 5.29, 8.196], [9.868, 5.042, 10.922], [4.775, 8.735, 3.21]]}}, "run_times": ["melt and quench on the learned potential PET-MAD-S 1.6 (with VASP's single points, to correct its pressure), 6 runs (98 to 103 atoms): 5,290 to 5,761 s each on 4 vCPUs (AMD EPYC).", "r²SCAN+rVV10 relaxation in VASP, 6 runs (98 to 103 atoms): 336 to 1,066 s each on 16 vCPUs (AMD EPYC, Intel Xeon).", "r²SCAN response to a field in VASP, 4 runs (98 to 103 atoms): 675 to 1,309 s each on 16 vCPUs (AMD EPYC, Intel Xeon).", "r²SCAN+rVV10 force constants in VASP, 4 runs (98 to 103 atoms): 720 to 1,454 s each on 16 vCPUs (AMD EPYC).", "r²SCAN+rVV10 elastic constants in VASP, 6 runs (98 to 103 atoms): 1,340 to 2,413 s each on 16 vCPUs (AMD EPYC, Intel Xeon).", "HSE06 levels in VASP, 4 runs (98 to 103 atoms): 112 to 135 s each on 16 vCPUs (AMD EPYC, Intel Xeon).", "r²SCAN optical spectrum in VASP, 4 runs (98 to 103 atoms): 393 to 940 s each on 16 vCPUs (AMD EPYC, Intel Xeon)."]}